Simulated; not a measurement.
{"formula": "Na4UO5", "space_group": "I4/m", "property": "electronic permittivity and Born charges", "method": {"name": "HSE06 perturbation theory, with the ions held, on the structure from r²SCAN", "program": "dft", "known_error": "In our tests of HSE06 on 19 crystals without moments, the electronic permittivity was typically 2% from the measured one, and at worst 35% too low, but no tested crystal had Pa or a heavier actinide."}, "notes": ["The indices and the reflectance, at normal incidence, hold well below the gap and above the vibrations, and the polarisability is by Clausius and Mossotti's relation. A single permittivity is a mean over directions, and the single index and the reflectance follow from the mean electronic permittivity. The principal indices are listed lowest first, and the birefringence is their spread.", "Tensors have x along a and y in the plane of a and b, and a Born tensor is that of the atom at its site's listed position, with a row for each direction of the field. An element's sites are numbered in the structure's order.", "The structure's stability wasn't tested in HSE06.", "The values leave out spin–orbit coupling.", "The remaining notes are on the crystal's structure and ground state.", "Where empty 5f levels set the gap, that in r²SCAN can be far narrower than a hybrid functional's, and we haven't tested it against measurement.", "With spin–orbit coupling a gap in r²SCAN is usually too narrow, so it needn't be nearer the real one than the gap without."], "values": {"electronic_permittivity": 3.12, "refractive_index": 1.77, "principal_refractive_indices": [1.752, 1.752, 1.798], "birefringence": 0.046, "reflectance_below_the_gap": 0.077, "electronic_polarisability_Å3_per_formula_unit": 12.9, "electronic_permittivity_tensor": [[3.07, 0, 0], [0, 3.07, 0], [0, 0, 3.23]], "born_charges_e": [{"site": "Na", "mean": 1.06, "tensor": [[0.97, 0.12, 0], [0.14, 1.22, 0], [0, 0, 0.99]]}, {"site": "U", "mean": 5.32, "tensor": [[5.24, 0.07, 0], [-0.07, 5.24, 0], [0, 0, 5.47]]}, {"site": "O1", "mean": -2.3, "tensor": [[-1.01, -0.06, 0], [0.06, -1.01, 0], [0, 0, -4.88]]}, {"site": "O2", "mean": -1.82, "tensor": [[-1.3, 0.66, 0], [0.65, -3.01, 0], [0, 0, -1.14]]}]}, "structure": {"cell": {"a": 7.487, "c": 4.633}, "sites": [["Na", "8h", 0.1953, 0.4045, 0], ["U", "2a", 0, 0, 0], ["O", "2b", 0, 0, 0.5], ["O", "8h", 0.0795, 0.7418, 0]], "relaxed_in": "r²SCAN", "starting_structure": "a calculated one from the Materials Project"}, "ground_state": {"method": "r²SCAN", "program": "dft", "energy_above_hull_meV_per_atom": 0, "magnetic_order": "none"}, "notes_on_the_results": {"notes": ["The remaining notes are on the crystal's structure and ground state.", "An estimate puts this formula's other structure higher. It rests on a stored DFT result in the DFT code's r²SCAN."]}, "run_times": {"this_property": ["HSE06 single point (10 atoms, 32 k-points): 12 s on 16 vCPUs (Intel Xeon).", "HSE06 DFPT permittivity and Born charges with their ground state (10 atoms, 32 k-points, 64-point k-mesh for the field's response in a reduced basis, 288-point k-mesh for the sum of the electric susceptibility, 3×3×3 k-mesh for the exact exchange in that response): 15 min on 16 vCPUs (Intel Xeon).", "Together these used 4.0 vCPU-hours."]}}